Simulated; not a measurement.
{"formula": "LaAu", "space_group": "Pnma", "property": "relaxed structure and ground state", "method": {"name": "BEEF-vdW", "program": "VASP 6.6.1", "in_general": "The crystal is relaxed with density functional theory in VASP, a plane-wave PAW code, using BEEF-vdW, a nonlocal van der Waals functional that was trained on molecules, solids and surfaces, with spin. DFT starts from a learned potential's guess (PET-MAD or PET-OMat) where that lies near the starting structure, and from the starting structure too where the guess goes far. A few collinear magnetic orders are tried wherever a moment survives, and the relaxation keeps the starting symmetry unless such an order lowers it. All this is at 0 K, for perfectly ordered crystals, without zero-point energy, spin–orbit coupling or a Hubbard U. VASP gives the energies, forces and stresses, and our own optimiser moves the atoms and the cell, with the stress corrected for the finite cutoff."}, "structure": {"cell": {"a": 7.627, "b": 4.986, "c": 6.025}, "sites": [["La", "4c", 0.1859, 0.25, 0.1475], ["Au", "4c", 0.0418, 0.25, 0.6553]], "relaxed_in": "BEEF-vdW", "starting_structure": "a calculated one from the Materials Project", "before_relaxation": {"space_group": "Pnma", "cell": {"a": 7.651, "b": 4.894, "c": 5.885}, "sites": [["La", "4c", 0.1878, 0.25, 0.147], ["Au", "4c", 0.0399, 0.25, 0.6513]]}}, "values": {"volume_Å3_per_atom": 28.64, "density_g_per_cm3": 9.74, "formation_energy_eV_per_atom": -0.814, "band_gap_eV": 0.0, "magnetic_order": "none"}, "notes_on_the_results": {"notes": ["Relaxed LaAu: space group Pnma, 8 atoms in the primitive cell, 28.64 Å³ per atom, 9.74 g/cm³", "Neighbours: La has 7 Au at 3.16 to 3.27 Å and 6 La (2 at 4.01 and 4 at 4.03 Å). Au has 7 La at 3.16 to 3.27 Å and 2 Au at 3.18 Å.", "Formation energy: −0.814 eV per atom, from double hcp La (space group P6_3/mmc) and fcc Au (space group Fm-3m).", "Magnetism: no moments. No lower state came from starting with parallel spins.", "Band gap (BEEF-vdW): none, so it is a metal. The density of states at the Fermi level, averaged over about 0.1 eV, is 0.94 per eV per atom."]}, "run_times": {"this_calculation": ["VASP, BEEF-vdW single point, 4 runs (8 atoms): from 85 s (120 k-points, light settings) to 2.4 min (120 k-points, spin-polarised, light settings) on 16 vCPUs (Intel Xeon), summing to 7.4 min.", "The learned potential PET-OMat, finite-difference Hessian to precondition DFT's relaxation (8 atoms): 7 s on 4 vCPUs (Intel Xeon).", "VASP, BEEF-vdW relaxation (8 atoms, 90 k-points, 4 steps): 3.9 min on 16 vCPUs (Intel Xeon).", "VASP, BEEF-vdW single point with band energies (8 atoms, 200 k-points, bands at 116 k-points): 6.5 min on 16 vCPUs (Intel Xeon).", "Together these used 4.7 vCPU-hours."]}}